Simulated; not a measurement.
{"material": "amorphous Ti₀.₈La₀.₂O₁.₃₈N₀.₃₅ on 4H-SiC", "family": "amorphous insulators on GaN and silicon carbide", "design": {"channel": "4H-SiC", "host": "Ti", "guest": "La", "share": 0.2, "nitrogen": 0.2}, "what": "one periodic stack of amorphous Ti₀.₈La₀.₂O₁.₃₈N₀.₃₅ and 4H-SiC(0001), with two interfaces", "formula": "La7Ti29C120H24N15O58Si120", "method": "Quenched from the melt with the learned potential PET-MAD, and partly relaxed in r²SCAN with the channel's inner planes held. The barriers use this stack's line-up, HSE06 edges for the channel, and dielectric-dependent PBE0 edges for the vibrating glass. The channel is two mirrored halves, whose backs are capped with hydrogen and face each other across a gap.", "check_against_measurements": {"summary": "Barriers for holes were compared with 18 photoemission values from three groups, mostly of simple oxides on GaN. A change of insulator within one group's values was 0.63 eV off, against 1.03 eV for predicting no change, but among the metal oxides alone it was hardly better than predicting no change. Barriers for electrons failed the same check (1.6 eV off, no better than no change), and oxynitrides, the interface's own dipole and the other properties are unchecked.", "properties": {"barrier for holes": {"bar": "missed, with an error in a change of 0.63 eV, where 0.5 was allowed and predicting no change gives 1.03", "least_change_taken_as_resolved": "0.65 eV"}}, "failed": {"barrier for electrons": "an error in a change of 1.63 eV, against a bar of 0.50 and 1.60 for predicting no change"}}, "known_limit": "Against 12 measured cases on GaN and SiC, ten of this method's conduction edges were within about 0.8 eV, as often high as low. MgO's was about 3 eV too low, and that of an oxide of Al and Ti 1.5 eV too high. So a change in the barrier for electrons between insulators was no better than predicting none.", "caveats": ["By our own rule, a cell is partly crystallised if its cations' strongest Bragg peak is over half a perfect crystal's. Glassy ones have 0.15 to 0.4 of it, and some lie between.", "The hybrid's gaps of these glasses can miss those of real films by about 2 eV either way. Silica's is 9.9 eV against a measured 8.9 (Afanas'ev and Stesmans, 2000), and MgO's barriers on GaN are 2.3 eV for holes and 0.1 for electrons, against a measured 1.2 and 2.8 (Supardan and colleagues, 2019)."], "quench_ps": 13.8, "partly_crystallised": false, "strongest_bragg_peak_of_the_cations": 0.234, "barriers_ev": {"electrons": -0.813, "holes": 1.23}, "r2scan_gap_at_one_k_point_ev": 1.522, "largest_force_left_ev_angstrom": 0.544, "structure_from_learned_potential": {"lattice_angstrom": [[9.228, 5.328, 0.0], [-9.228, 5.328, 0.0], [0.0, 0.0, 43.374]], "sites_fractional": [["Si", 0.0016, 0.4979, 0.6327], ["Si", 0.1601, 0.8264, 0.6319], ["Si", 0.9961, 0.996, 0.6334], ["Si", 0.1723, 0.3398, 0.6328], ["Si", 0.3337, 0.668, 0.6316], ["Si", 0.3342, 0.1647, 0.6305], ["Si", 0.5014, 0.4983, 0.6318], ["Si", 0.6667, 0.8353, 0.6319], ["Si", 0.4996, 0.9993, 0.631], ["Si", 0.6662, 0.3319, 0.6305], ["Si", 0.8308, 0.6647, 0.6324], ["Si", 0.8315, 0.1661, 0.6359], ["C", 0.1651, 0.6638, 0.6169], ["C", 0.3302, 0.9952, 0.6176], ["C", 0.1655, 0.1661, 0.6189], ["C", 0.3377, 0.5027, 0.6171], ["C", 0.5006, 0.834, 0.6172], ["C", 0.4999, 0.3323, 0.6164], ["C", 0.6662, 0.6674, 0.6178], ["C", 0.8334, 0.0024, 0.6184], ["C", 0.6679, 0.1659, 0.6177], ["C", 0.8349, 0.4998, 0.6178], ["C", 0.9969, 0.8317, 0.6174], ["C", 0.9988, 0.3305, 0.6191], ["Si", 0.166, 0.6658, 0.5738], ["Si", 0.3325, 0.9987, 0.5738], ["Si", 0.1659, 0.1665, 0.5745], ["Si", 0.3342, 0.5005, 0.5738], ["Si", 0.5002, 0.8333, 0.5738], ["Si", 0.4998, 0.3333, 0.5733], ["Si", 0.6666, 0.667, 0.574], ["Si", 0.8336, 0.0011, 0.5745], ["Si", 0.6676, 0.1665, 0.574], ["Si", 0.8342, 0.5003, 0.574], ["Si", 0.9992, 0.833, 0.574], ["Si", 0.9992, 0.3323, 0.5747], ["C", 0.1667, 0.5, 0.5594], ["C", 0.3333, 0.8333, 0.5594], ["C", 0.1667, 1.0, 0.5594], ["C", 0.3333, 0.3333, 0.5594], ["C", 0.5, 0.6667, 0.5594], ["C", 0.5, 0.1667, 0.5594], ["C", 0.6667, 0.5, 0.5594], ["C", 0.8333, 0.8333, 0.5594], ["C", 0.6667, 1.0, 0.5594], ["C", 0.8333, 0.3333, 0.5594], ["C", 0.0, 0.6667, 0.5594], ["C", 0.0, 0.1667, 0.5594], ["Si", 0.1667, 0.5, 0.5157], ["Si", 0.3333, 0.8333, 0.5157], ["Si", 0.1667, 1.0, 0.5157], ["Si", 0.3333, 0.3333, 0.5157], ["Si", 0.5, 0.6667, 0.5157], ["Si", 0.5, 0.1667, 0.5157], ["Si", 0.6667, 0.5, 0.5157], ["Si", 0.8333, 0.8333, 0.5157], ["Si", 0.6667, 1.0, 0.5157], ["Si", 0.8333, 0.3333, 0.5157], ["Si", 0.0, 0.6667, 0.5157], ["Si", 0.0, 0.1667, 0.5157], ["C", 0.1667, 0.6667, 0.5012], ["C", 0.3333, 0.0, 0.5012], ["C", 0.1667, 0.1667, 0.5012], ["C", 0.3333, 0.5, 0.5012], ["C", 0.5, 0.8333, 0.5012], ["C", 0.5, 0.3333, 0.5012], ["C", 0.6667, 0.6667, 0.5012], ["C", 0.8333, 0.0, 0.5012], ["C", 0.6667, 0.1667, 0.5012], ["C", 0.8333, 0.5, 0.5012], ["C", 0.0, 0.8333, 0.5012], ["C", 0.0, 0.3333, 0.5012], ["Si", 0.1667, 0.6667, 0.4577], ["Si", 0.3333, 0.0, 0.4577], ["Si", 0.1667, 0.1667, 0.4577], ["Si", 0.3333, 0.5, 0.4577], ["Si", 0.5, 0.8333, 0.4577], ["Si", 0.5, 0.3333, 0.4577], ["Si", 0.6667, 0.6667, 0.4577], ["Si", 0.8333, 0.0, 0.4577], ["Si", 0.6667, 0.1667, 0.4577], ["Si", 0.8333, 0.5, 0.4577], ["Si", 0.0, 0.8333, 0.4577], ["Si", 0.0, 0.3333, 0.4577], ["C", 1.0, 0.5, 0.4433], ["C", 0.1667, 0.8333, 0.4433], ["C", 0.0, 0.0, 0.4433], ["C", 0.1667, 0.3333, 0.4433], ["C", 0.3333, 0.6667, 0.4433], ["C", 0.3333, 0.1667, 0.4433], ["C", 0.5, 0.5, 0.4433], ["C", 0.6667, 0.8333, 0.4433], ["C", 0.5, 1.0, 0.4433], ["C", 0.6667, 0.3333, 0.4433], ["C", 0.8333, 0.6667, 0.4433], ["C", 0.8333, 0.1667, 0.4433], ["Si", 1.0, 0.5, 0.3996], ["Si", 0.1667, 0.8333, 0.3996], ["Si", 0.0, 0.0, 0.3996], ["Si", 0.1667, 0.3333, 0.3996], ["Si", 0.3333, 0.6667, 0.3996], ["Si", 0.3333, 0.1667, 0.3996], ["Si", 0.5, 0.5, 0.3996], ["Si", 0.6667, 0.8333, 0.3996], ["Si", 0.5, 1.0, 0.3996], ["Si", 0.6667, 0.3333, 0.3996], ["Si", 0.8333, 0.6667, 0.3996], ["Si", 0.8333, 0.1667, 0.3996], ["C", 0.1667, 0.6667, 0.3851], ["C", 0.3333, 0.0, 0.3851], ["C", 0.1667, 0.1667, 0.3851], ["C", 0.3333, 0.5, 0.3851], ["C", 0.5, 0.8333, 0.3851], ["C", 0.5, 0.3333, 0.3851], ["C", 0.6667, 0.6667, 0.3851], ["C", 0.8333, 0.0, 0.3851], ["C", 0.6667, 0.1667, 0.3851], ["C", 0.8333, 0.5, 0.3851], ["C", 0.0, 0.8333, 0.3851], ["C", 0.0, 0.3333, 0.3851], ["H", 0.1667, 0.6667, 0.3604], ["H", 0.3333, 0.0, 0.3604], ["H", 0.1667, 0.1667, 0.3604], ["H", 0.3333, 0.5, 0.3604], ["H", 0.5, 0.8333, 0.3604], ["H", 0.5, 0.3333, 0.3604], ["H", 0.6667, 0.6667, 0.3604], ["H", 0.8333, 0.0, 0.3604], ["H", 0.6667, 0.1667, 0.3604], ["H", 0.8333, 0.5, 0.3604], ["H", 0.0, 0.8333, 0.3604], ["H", 0.0, 0.3333, 0.3604], ["Si", 0.0017, 0.5029, 0.9995], ["Si", 0.1637, 0.8315, 0.9995], ["Si", 0.0055, 0.0015, 0.9985], ["Si", 0.1632, 0.3355, 0.9984], ["Si", 0.3342, 0.6726, 0.999], ["Si", 0.3359, 0.1709, 1.0], ["Si", 0.504, 0.5079, 0.9963], ["Si", 0.6647, 0.8365, 0.0003], ["Si", 0.4974, 0.0001, 0.0038], ["Si", 0.666, 0.3337, 0.0011], ["Si", 0.8317, 0.6733, 0.9983], ["Si", 0.8337, 0.1723, 0.0015], ["C", 0.1669, 0.6685, 0.0144], ["C", 0.3289, 0.0008, 0.0148], ["C", 0.1682, 0.1706, 0.0133], ["C", 0.3338, 0.5029, 0.012], ["C", 0.4994, 0.8343, 0.0157], ["C", 0.5009, 0.3391, 0.0138], ["C", 0.6662, 0.67, 0.014], ["C", 0.8364, 0.003, 0.0129], ["C", 0.6656, 0.1678, 0.0162], ["C", 0.8336, 0.5041, 0.0127], ["C", 0.9996, 0.834, 0.0142], ["C", 0.0012, 0.3376, 0.0151], ["Si", 0.1667, 0.6668, 0.0579], ["Si", 0.3317, 0.9999, 0.0583], ["Si", 0.1669, 0.1675, 0.0575], ["Si", 0.3337, 0.5005, 0.0568], ["Si", 0.4998, 0.8327, 0.0586], ["Si", 0.5, 0.335, 0.0576], ["Si", 0.6663, 0.6668, 0.0576], ["Si", 0.8342, 0.0002, 0.0575], ["Si", 0.6667, 0.1671, 0.0589], ["Si", 0.8336, 0.5012, 0.0574], ["Si", 0.9997, 0.8332, 0.0578], ["Si", 0.0008, 0.3345, 0.0582], ["C", 0.1667, 0.5, 0.0724], ["C", 0.3333, 0.8333, 0.0724], ["C", 0.1667, 1.0, 0.0724], ["C", 0.3333, 0.3333, 0.0724], ["C", 0.5, 0.6667, 0.0724], ["C", 0.5, 0.1667, 0.0724], ["C", 0.6667, 0.5, 0.0724], ["C", 0.8333, 0.8333, 0.0724], ["C", 0.6667, 1.0, 0.0724], ["C", 0.8333, 0.3333, 0.0724], ["C", 0.0, 0.6667, 0.0724], ["C", 0.0, 0.1667, 0.0724], ["Si", 0.1667, 0.5, 0.1161], ["Si", 0.3333, 0.8333, 0.1161], ["Si", 0.1667, 1.0, 0.1161], ["Si", 0.3333, 0.3333, 0.1161], ["Si", 0.5, 0.6667, 0.1161], ["Si", 0.5, 0.1667, 0.1161], ["Si", 0.6667, 0.5, 0.1161], ["Si", 0.8333, 0.8333, 0.1161], ["Si", 0.6667, 1.0, 0.1161], ["Si", 0.8333, 0.3333, 0.1161], ["Si", 0.0, 0.6667, 0.1161], ["Si", 0.0, 0.1667, 0.1161], ["C", 0.1667, 0.6667, 0.1306], ["C", 0.3333, 0.0, 0.1306], ["C", 0.1667, 0.1667, 0.1306], ["C", 0.3333, 0.5, 0.1306], ["C", 0.5, 0.8333, 0.1306], ["C", 0.5, 0.3333, 0.1306], ["C", 0.6667, 0.6667, 0.1306], ["C", 0.8333, 0.0, 0.1306], ["C", 0.6667, 0.1667, 0.1306], ["C", 0.8333, 0.5, 0.1306], ["C", 0.0, 0.8333, 0.1306], ["C", 0.0, 0.3333, 0.1306], ["Si", 0.1667, 0.6667, 0.1742], ["Si", 0.3333, 0.0, 0.1742], ["Si", 0.1667, 0.1667, 0.1742], ["Si", 0.3333, 0.5, 0.1742], ["Si", 0.5, 0.8333, 0.1742], ["Si", 0.5, 0.3333, 0.1742], ["Si", 0.6667, 0.6667, 0.1742], ["Si", 0.8333, 0.0, 0.1742], ["Si", 0.6667, 0.1667, 0.1742], ["Si", 0.8333, 0.5, 0.1742], ["Si", 0.0, 0.8333, 0.1742], ["Si", 0.0, 0.3333, 0.1742], ["C", 1.0, 0.5, 0.1885], ["C", 0.1667, 0.8333, 0.1885], ["C", 0.0, 0.0, 0.1885], ["C", 0.1667, 0.3333, 0.1885], ["C", 0.3333, 0.6667, 0.1885], ["C", 0.3333, 0.1667, 0.1885], ["C", 0.5, 0.5, 0.1885], ["C", 0.6667, 0.8333, 0.1885], ["C", 0.5, 1.0, 0.1885], ["C", 0.6667, 0.3333, 0.1885], ["C", 0.8333, 0.6667, 0.1885], ["C", 0.8333, 0.1667, 0.1885], ["Si", 1.0, 0.5, 0.2322], ["Si", 0.1667, 0.8333, 0.2322], ["Si", 0.0, 0.0, 0.2322], ["Si", 0.1667, 0.3333, 0.2322], ["Si", 0.3333, 0.6667, 0.2322], ["Si", 0.3333, 0.1667, 0.2322], ["Si", 0.5, 0.5, 0.2322], ["Si", 0.6667, 0.8333, 0.2322], ["Si", 0.5, 1.0, 0.2322], ["Si", 0.6667, 0.3333, 0.2322], ["Si", 0.8333, 0.6667, 0.2322], ["Si", 0.8333, 0.1667, 0.2322], ["C", 0.1667, 0.6667, 0.2467], ["C", 0.3333, 0.0, 0.2467], ["C", 0.1667, 0.1667, 0.2467], ["C", 0.3333, 0.5, 0.2467], ["C", 0.5, 0.8333, 0.2467], ["C", 0.5, 0.3333, 0.2467], ["C", 0.6667, 0.6667, 0.2467], ["C", 0.8333, 0.0, 0.2467], ["C", 0.6667, 0.1667, 0.2467], ["C", 0.8333, 0.5, 0.2467], ["C", 0.0, 0.8333, 0.2467], ["C", 0.0, 0.3333, 0.2467], ["H", 0.1667, 0.6667, 0.2714], ["H", 0.3333, 0.0, 0.2714], ["H", 0.1667, 0.1667, 0.2714], ["H", 0.3333, 0.5, 0.2714], ["H", 0.5, 0.8333, 0.2714], ["H", 0.5, 0.3333, 0.2714], ["H", 0.6667, 0.6667, 0.2714], ["H", 0.8333, 0.0, 0.2714], ["H", 0.6667, 0.1667, 0.2714], ["H", 0.8333, 0.5, 0.2714], ["H", 0.0, 0.8333, 0.2714], ["H", 0.0, 0.3333, 0.2714], ["N", 0.7419, 0.988, 0.7999], ["O", 0.7464, 0.093, 0.8623], ["Ti", 0.2099, 0.5209, 0.6962], ["O", 0.7234, 0.7144, 0.8419], ["Ti", 0.1786, 0.2316, 0.8366], ["O", 0.2529, 0.8689, 0.8414], ["O", 0.6543, 0.3103, 0.9635], ["O", 0.5165, 0.0052, 0.7244], ["N", 0.8123, 0.1597, 0.677], ["O", 0.5307, 0.2716, 0.9067], ["O", 0.2305, 0.0037, 0.908], ["Ti", 0.8297, 0.9712, 0.7615], ["O", 0.0283, 0.2524, 0.8538], ["N", 0.6106, 0.8197, 0.9062], ["Ti", 0.4299, 0.6965, 0.8787], ["Ti", 0.0894, 0.8545, 0.8242], ["O", 0.1334, 0.8002, 0.6691], ["Ti", 0.5934, 0.0298, 0.8324], ["O", 0.5206, 0.4888, 0.6697], ["Ti", 0.8802, 0.7272, 0.8783], ["O", 0.2539, 0.6223, 0.853], ["O", 0.1204, 0.4859, 0.9117], ["La", 0.1961, 0.4391, 0.7753], ["N", 0.0445, 0.1665, 0.7982], ["O", 0.3722, 0.5918, 0.7277], ["O", 0.3444, 0.1605, 0.668], ["Ti", 0.8448, 0.8285, 0.6963], ["O", 0.3418, 0.7689, 0.908], ["N", 0.7015, 0.8677, 0.7271], ["Ti", 0.0537, 0.8823, 0.9305], ["O", 0.6279, 0.5537, 0.7337], ["La", 0.5522, 0.4465, 0.8469], ["Ti", 0.146, 0.6549, 0.9303], ["Ti", 0.8987, 0.1975, 0.8189], ["O", 0.9463, 0.7615, 0.7234], ["O", 0.4847, 0.0947, 0.8579], ["O", 0.1493, 0.813, 0.961], ["Ti", 0.0052, 0.6603, 0.6968], ["O", 0.9502, 0.6713, 0.8351], ["Ti", 0.6614, 0.2292, 0.8848], ["O", 0.6111, 0.4471, 0.7908], ["Ti", 0.5038, 0.8656, 0.9353], ["O", 0.3031, 0.2291, 0.8702], ["N", 0.0241, 0.7012, 0.9049], ["Ti", 0.1538, 0.0968, 0.7783], ["O", 0.4877, 0.997, 0.9662], ["O", 0.2382, 0.0971, 0.8177], ["O", 0.838, 0.1982, 0.9646], ["La", 0.2841, 0.8547, 0.7512], ["O", 0.3373, 0.698, 0.9615], ["O", 0.3552, 0.1753, 0.9617], ["O", 0.0082, 0.0318, 0.7442], ["Ti", 0.2838, 0.0465, 0.868], ["Ti", 0.5538, 0.6749, 0.7434], ["La", 0.8444, 0.6076, 0.7693], ["O", 0.0318, 0.9935, 0.9613], ["O", 0.4997, 0.6681, 0.7841], ["Ti", 0.6737, 0.6787, 0.9338], ["N", 0.8916, 0.8723, 0.9049], ["O", 0.0933, 0.876, 0.7815], ["O", 0.1416, 0.6549, 0.7211], ["Ti", 0.6548, 0.7879, 0.8123], ["O", 0.8392, 0.4675, 0.72], ["O", 0.0609, 0.9402, 0.8575], ["Ti", 0.3293, 0.761, 0.8224], ["N", 0.0651, 0.3632, 0.7249], ["Ti", 0.5128, 0.1665, 0.9417], ["O", 0.483, 0.1607, 0.769], ["Ti", 0.6201, 0.1008, 0.7717], ["O", 0.008, 0.4974, 0.6714], ["O", 0.3127, 0.3993, 0.8225], ["O", 0.7797, 0.1511, 0.741], ["Ti", 0.441, 0.1103, 0.6989], ["La", 0.3218, 0.3447, 0.9235], ["O", 0.4266, 0.5287, 0.8849], ["O", 0.5231, 0.2936, 0.7173], ["O", 0.7277, 0.3764, 0.8579], ["La", 0.1665, 0.1828, 0.7041], ["O", 0.6479, 0.8341, 0.9624], ["Ti", 0.4878, 0.3268, 0.7598], ["O", 0.5053, 0.0036, 0.6691], ["O", 0.6706, 0.8466, 0.6701], ["O", 0.9805, 0.3855, 0.8076], ["N", 0.5175, 0.8104, 0.8413], ["O", 0.6619, 0.3324, 0.6683], ["Ti", 0.8018, 0.9864, 0.8949], ["O", 0.3267, 0.6727, 0.6687], ["O", 0.58, 0.0602, 0.916], ["O", 0.2769, 0.0264, 0.7191], ["Ti", 0.6548, 0.4719, 0.6931], ["O", 0.8384, 0.3266, 0.9062], ["N", 0.2915, 0.2703, 0.7586], ["Ti", 0.9615, 0.3128, 0.9343], ["O", 0.7835, 0.7877, 0.7777], ["O", 0.8284, 0.6969, 0.9605], ["La", 0.9993, 0.485, 0.8623], ["O", 0.9335, 0.1428, 0.9149], ["O", 0.2159, 0.6685, 0.7899], ["Ti", 0.8866, 0.3119, 0.7122], ["O", 0.71, 0.5946, 0.8976], ["N", 0.8163, 0.6522, 0.6726], ["O", 0.147, 0.3289, 0.9605], ["N", 0.9777, 0.9739, 0.6731], ["O", 0.013, 0.5047, 0.9614], ["N", 0.1968, 0.3735, 0.6711], ["Ti", 0.6605, 0.9947, 0.6975], ["N", 0.7015, 0.1927, 0.8072], ["O", 0.462, 0.9352, 0.7951], ["N", 0.522, 0.5272, 0.9561]]}, "structure_after_r2scan": {"lattice_angstrom": [[9.228, 5.328, 0.0], [-9.228, 5.328, 0.0], [0.0, 0.0, 43.374]], "sites_fractional": [["Si", 0.9986, 0.496, 0.6323], ["Si", 0.1582, 0.8249, 0.6318], ["Si", 0.9936, 0.9933, 0.6329], ["Si", 0.1703, 0.3398, 0.633], ["Si", 0.3317, 0.6666, 0.6319], ["Si", 0.3319, 0.1621, 0.6311], ["Si", 0.4991, 0.4967, 0.6314], ["Si", 0.6646, 0.8335, 0.6316], ["Si", 0.4976, 0.9982, 0.6313], ["Si", 0.6644, 0.3307, 0.6301], ["Si", 0.8282, 0.6629, 0.6319], ["Si", 0.8292, 0.1639, 0.6354], ["C", 0.1637, 0.6625, 0.6171], ["C", 0.3285, 0.9937, 0.6177], ["C", 0.1642, 0.1653, 0.6194], ["C", 0.3358, 0.5018, 0.6172], ["C", 0.4985, 0.8327, 0.6175], ["C", 0.4972, 0.3299, 0.6165], ["C", 0.6639, 0.6659, 0.6175], ["C", 0.8313, 0.0004, 0.6181], ["C", 0.6656, 0.1645, 0.6177], ["C", 0.8327, 0.4983, 0.6175], ["C", 0.9955, 0.8298, 0.6171], ["C", 0.9969, 0.3292, 0.6189], ["Si", 0.1659, 0.6656, 0.5738], ["Si", 0.3322, 0.9984, 0.5739], ["Si", 0.1658, 0.1664, 0.5746], ["Si", 0.334, 0.5005, 0.5739], ["Si", 0.4997, 0.833, 0.5739], ["Si", 0.4993, 0.3328, 0.5734], ["Si", 0.6662, 0.6668, 0.5739], ["Si", 0.8332, 0.0007, 0.5743], ["Si", 0.6672, 0.1662, 0.574], ["Si", 0.8338, 0.5001, 0.5738], ["Si", 0.9989, 0.8326, 0.5739], ["Si", 0.9989, 0.332, 0.5746], ["C", 0.1667, 0.5, 0.5594], ["C", 0.3333, 0.8333, 0.5594], ["C", 0.1667, 1.0, 0.5594], ["C", 0.3333, 0.3333, 0.5594], ["C", 0.5, 0.6667, 0.5594], ["C", 0.5, 0.1667, 0.5594], ["C", 0.6667, 0.5, 0.5594], ["C", 0.8333, 0.8333, 0.5594], ["C", 0.6667, 1.0, 0.5594], ["C", 0.8333, 0.3333, 0.5594], ["C", 0.0, 0.6667, 0.5594], ["C", 0.0, 0.1667, 0.5594], ["Si", 0.1667, 0.5, 0.5157], ["Si", 0.3333, 0.8333, 0.5157], ["Si", 0.1667, 1.0, 0.5157], ["Si", 0.3333, 0.3333, 0.5157], ["Si", 0.5, 0.6667, 0.5157], ["Si", 0.5, 0.1667, 0.5157], ["Si", 0.6667, 0.5, 0.5157], ["Si", 0.8333, 0.8333, 0.5157], ["Si", 0.6667, 1.0, 0.5157], ["Si", 0.8333, 0.3333, 0.5157], ["Si", 0.0, 0.6667, 0.5157], ["Si", 0.0, 0.1667, 0.5157], ["C", 0.1667, 0.6667, 0.5012], ["C", 0.3333, 0.0, 0.5012], ["C", 0.1667, 0.1667, 0.5012], ["C", 0.3333, 0.5, 0.5012], ["C", 0.5, 0.8333, 0.5012], ["C", 0.5, 0.3333, 0.5012], ["C", 0.6667, 0.6667, 0.5012], ["C", 0.8333, 0.0, 0.5012], ["C", 0.6667, 0.1667, 0.5012], ["C", 0.8333, 0.5, 0.5012], ["C", 0.0, 0.8333, 0.5012], ["C", 0.0, 0.3333, 0.5012], ["Si", 0.1667, 0.6667, 0.4577], ["Si", 0.3333, 0.0, 0.4577], ["Si", 0.1667, 0.1667, 0.4577], ["Si", 0.3333, 0.5, 0.4577], ["Si", 0.5, 0.8333, 0.4577], ["Si", 0.5, 0.3333, 0.4577], ["Si", 0.6667, 0.6667, 0.4577], ["Si", 0.8333, 0.0, 0.4577], ["Si", 0.6667, 0.1667, 0.4577], ["Si", 0.8333, 0.5, 0.4577], ["Si", 0.0, 0.8333, 0.4577], ["Si", 0.0, 0.3333, 0.4577], ["C", 1.0, 0.5, 0.4433], ["C", 0.1667, 0.8333, 0.4433], ["C", 0.0, 0.0, 0.4433], ["C", 0.1667, 0.3333, 0.4433], ["C", 0.3333, 0.6667, 0.4433], ["C", 0.3333, 0.1667, 0.4433], ["C", 0.5, 0.5, 0.4433], ["C", 0.6667, 0.8333, 0.4433], ["C", 0.5, 1.0, 0.4433], ["C", 0.6667, 0.3333, 0.4433], ["C", 0.8333, 0.6667, 0.4433], ["C", 0.8333, 0.1667, 0.4433], ["Si", 1.0, 0.5, 0.3996], ["Si", 0.1667, 0.8333, 0.3996], ["Si", 0.0, 0.0, 0.3996], ["Si", 0.1667, 0.3333, 0.3996], ["Si", 0.3333, 0.6667, 0.3996], ["Si", 0.3333, 0.1667, 0.3996], ["Si", 0.5, 0.5, 0.3996], ["Si", 0.6667, 0.8333, 0.3996], ["Si", 0.5, 1.0, 0.3996], ["Si", 0.6667, 0.3333, 0.3996], ["Si", 0.8333, 0.6667, 0.3996], ["Si", 0.8333, 0.1667, 0.3996], ["C", 0.1667, 0.6667, 0.3851], ["C", 0.3333, 0.0, 0.3851], ["C", 0.1667, 0.1667, 0.3851], ["C", 0.3333, 0.5, 0.3851], ["C", 0.5, 0.8333, 0.3851], ["C", 0.5, 0.3333, 0.3851], ["C", 0.6667, 0.6667, 0.3851], ["C", 0.8333, 0.0, 0.3851], ["C", 0.6667, 0.1667, 0.3851], ["C", 0.8333, 0.5, 0.3851], ["C", 0.0, 0.8333, 0.3851], ["C", 0.0, 0.3333, 0.3851], ["H", 0.1667, 0.6667, 0.3604], ["H", 0.3333, 0.0, 0.3604], ["H", 0.1667, 0.1667, 0.3604], ["H", 0.3333, 0.5, 0.3604], ["H", 0.5, 0.8333, 0.3604], ["H", 0.5, 0.3333, 0.3604], ["H", 0.6667, 0.6667, 0.3604], ["H", 0.8333, 0.0, 0.3604], ["H", 0.6667, 0.1667, 0.3604], ["H", 0.8333, 0.5, 0.3604], ["H", 0.0, 0.8333, 0.3604], ["H", 0.0, 0.3333, 0.3604], ["Si", 0.0036, 0.5023, 0.9999], ["Si", 0.1652, 0.8305, 0.0], ["Si", 0.0072, 0.0004, 0.9982], ["Si", 0.1662, 0.3357, 0.9989], ["Si", 0.3353, 0.6724, 0.999], ["Si", 0.3375, 0.1706, 1.0], ["Si", 0.504, 0.5056, 0.9968], ["Si", 0.6657, 0.8355, 0.0005], ["Si", 0.4993, 0.0, 0.0034], ["Si", 0.667, 0.3322, 0.0009], ["Si", 0.8325, 0.6728, 0.9985], ["Si", 0.8357, 0.1713, 0.001], ["C", 0.1681, 0.6677, 0.0147], ["C", 0.3307, 0.0005, 0.0146], ["C", 0.1696, 0.1699, 0.0133], ["C", 0.3353, 0.5031, 0.0123], ["C", 0.5005, 0.8343, 0.0156], ["C", 0.5024, 0.338, 0.0139], ["C", 0.6668, 0.6691, 0.0142], ["C", 0.8378, 0.0023, 0.0126], ["C", 0.6678, 0.1673, 0.0159], ["C", 0.8348, 0.5034, 0.0124], ["C", 0.0007, 0.8333, 0.0142], ["C", 0.0024, 0.3366, 0.0151], ["Si", 0.1669, 0.6666, 0.058], ["Si", 0.332, 0.9999, 0.0582], ["Si", 0.1671, 0.1672, 0.0574], ["Si", 0.3339, 0.5005, 0.057], ["Si", 0.4998, 0.8328, 0.0585], ["Si", 0.5002, 0.3347, 0.0576], ["Si", 0.6663, 0.6665, 0.0577], ["Si", 0.8345, 0.0002, 0.0573], ["Si", 0.667, 0.1668, 0.0587], ["Si", 0.8336, 0.501, 0.0573], ["Si", 0.9998, 0.8331, 0.0578], ["Si", 0.0008, 0.3342, 0.0582], ["C", 0.1667, 0.5, 0.0724], ["C", 0.3333, 0.8333, 0.0724], ["C", 0.1667, 1.0, 0.0724], ["C", 0.3333, 0.3333, 0.0724], ["C", 0.5, 0.6667, 0.0724], ["C", 0.5, 0.1667, 0.0724], ["C", 0.6667, 0.5, 0.0724], ["C", 0.8333, 0.8333, 0.0724], ["C", 0.6667, 1.0, 0.0724], ["C", 0.8333, 0.3333, 0.0724], ["C", 0.0, 0.6667, 0.0724], ["C", 0.0, 0.1667, 0.0724], ["Si", 0.1667, 0.5, 0.1161], ["Si", 0.3333, 0.8333, 0.1161], ["Si", 0.1667, 1.0, 0.1161], ["Si", 0.3333, 0.3333, 0.1161], ["Si", 0.5, 0.6667, 0.1161], ["Si", 0.5, 0.1667, 0.1161], ["Si", 0.6667, 0.5, 0.1161], ["Si", 0.8333, 0.8333, 0.1161], ["Si", 0.6667, 1.0, 0.1161], ["Si", 0.8333, 0.3333, 0.1161], ["Si", 0.0, 0.6667, 0.1161], ["Si", 0.0, 0.1667, 0.1161], ["C", 0.1667, 0.6667, 0.1306], ["C", 0.3333, 0.0, 0.1306], ["C", 0.1667, 0.1667, 0.1306], ["C", 0.3333, 0.5, 0.1306], ["C", 0.5, 0.8333, 0.1306], ["C", 0.5, 0.3333, 0.1306], ["C", 0.6667, 0.6667, 0.1306], ["C", 0.8333, 0.0, 0.1306], ["C", 0.6667, 0.1667, 0.1306], ["C", 0.8333, 0.5, 0.1306], ["C", 0.0, 0.8333, 0.1306], ["C", 0.0, 0.3333, 0.1306], ["Si", 0.1667, 0.6667, 0.1742], ["Si", 0.3333, 0.0, 0.1742], ["Si", 0.1667, 0.1667, 0.1742], ["Si", 0.3333, 0.5, 0.1742], ["Si", 0.5, 0.8333, 0.1742], ["Si", 0.5, 0.3333, 0.1742], ["Si", 0.6667, 0.6667, 0.1742], ["Si", 0.8333, 0.0, 0.1742], ["Si", 0.6667, 0.1667, 0.1742], ["Si", 0.8333, 0.5, 0.1742], ["Si", 0.0, 0.8333, 0.1742], ["Si", 0.0, 0.3333, 0.1742], ["C", 1.0, 0.5, 0.1885], ["C", 0.1667, 0.8333, 0.1885], ["C", 0.0, 0.0, 0.1885], ["C", 0.1667, 0.3333, 0.1885], ["C", 0.3333, 0.6667, 0.1885], ["C", 0.3333, 0.1667, 0.1885], ["C", 0.5, 0.5, 0.1885], ["C", 0.6667, 0.8333, 0.1885], ["C", 0.5, 1.0, 0.1885], ["C", 0.6667, 0.3333, 0.1885], ["C", 0.8333, 0.6667, 0.1885], ["C", 0.8333, 0.1667, 0.1885], ["Si", 1.0, 0.5, 0.2322], ["Si", 0.1667, 0.8333, 0.2322], ["Si", 0.0, 0.0, 0.2322], ["Si", 0.1667, 0.3333, 0.2322], ["Si", 0.3333, 0.6667, 0.2322], ["Si", 0.3333, 0.1667, 0.2322], ["Si", 0.5, 0.5, 0.2322], ["Si", 0.6667, 0.8333, 0.2322], ["Si", 0.5, 1.0, 0.2322], ["Si", 0.6667, 0.3333, 0.2322], ["Si", 0.8333, 0.6667, 0.2322], ["Si", 0.8333, 0.1667, 0.2322], ["C", 0.1667, 0.6667, 0.2467], ["C", 0.3333, 0.0, 0.2467], ["C", 0.1667, 0.1667, 0.2467], ["C", 0.3333, 0.5, 0.2467], ["C", 0.5, 0.8333, 0.2467], ["C", 0.5, 0.3333, 0.2467], ["C", 0.6667, 0.6667, 0.2467], ["C", 0.8333, 0.0, 0.2467], ["C", 0.6667, 0.1667, 0.2467], ["C", 0.8333, 0.5, 0.2467], ["C", 0.0, 0.8333, 0.2467], ["C", 0.0, 0.3333, 0.2467], ["H", 0.1667, 0.6667, 0.2714], ["H", 0.3333, 0.0, 0.2714], ["H", 0.1667, 0.1667, 0.2714], ["H", 0.3333, 0.5, 0.2714], ["H", 0.5, 0.8333, 0.2714], ["H", 0.5, 0.3333, 0.2714], ["H", 0.6667, 0.6667, 0.2714], ["H", 0.8333, 0.0, 0.2714], ["H", 0.6667, 0.1667, 0.2714], ["H", 0.8333, 0.5, 0.2714], ["H", 0.0, 0.8333, 0.2714], ["H", 0.0, 0.3333, 0.2714], ["N", 0.7542, 0.9734, 0.8025], ["O", 0.758, 0.1022, 0.8619], ["Ti", 0.2088, 0.5228, 0.6972], ["O", 0.7321, 0.7006, 0.8417], ["Ti", 0.1802, 0.173, 0.8335], ["O", 0.2845, 0.8587, 0.8392], ["O", 0.6559, 0.3078, 0.9633], ["O", 0.5134, 0.0041, 0.725], ["N", 0.8099, 0.1544, 0.6769], ["O", 0.54, 0.2697, 0.9059], ["O", 0.251, 0.0044, 0.9118], ["Ti", 0.8205, 0.9661, 0.76], ["O", 0.0021, 0.1308, 0.8558], ["N", 0.6216, 0.8172, 0.9056], ["Ti", 0.4498, 0.6958, 0.8799], ["Ti", 0.1223, 0.8448, 0.822], ["O", 0.1305, 0.7995, 0.6691], ["Ti", 0.6005, 0.0235, 0.8311], ["O", 0.5159, 0.4862, 0.6693], ["Ti", 0.8856, 0.7199, 0.8786], ["O", 0.271, 0.6045, 0.8506], ["O", 0.1334, 0.4913, 0.912], ["La", 0.1911, 0.4191, 0.7792], ["N", 0.046, 0.1432, 0.7959], ["O", 0.3671, 0.6016, 0.7307], ["O", 0.3353, 0.1508, 0.6688], ["Ti", 0.8397, 0.8263, 0.6954], ["O", 0.3533, 0.7681, 0.9069], ["N", 0.6847, 0.8568, 0.7273], ["Ti", 0.0652, 0.8816, 0.9307], ["O", 0.607, 0.5416, 0.7334], ["La", 0.5478, 0.4292, 0.8466], ["Ti", 0.1643, 0.659, 0.9315], ["Ti", 0.8999, 0.1627, 0.8215], ["O", 0.9344, 0.7522, 0.7227], ["O", 0.5033, 0.0939, 0.8576], ["O", 0.1531, 0.8092, 0.9617], ["Ti", 0.9971, 0.6568, 0.6953], ["O", 0.9718, 0.6766, 0.8384], ["Ti", 0.6746, 0.2282, 0.8845], ["O", 0.6017, 0.452, 0.7907], ["Ti", 0.5204, 0.8703, 0.9334], ["O", 0.3209, 0.2074, 0.8678], ["N", 0.0367, 0.7035, 0.9062], ["Ti", 0.1486, 0.0763, 0.7721], ["O", 0.4924, 0.9978, 0.9657], ["O", 0.2483, 0.0739, 0.8079], ["O", 0.8433, 0.1947, 0.9637], ["La", 0.2864, 0.8316, 0.7504], ["O", 0.3383, 0.6975, 0.9613], ["O", 0.3589, 0.1778, 0.9617], ["O", 0.9898, 0.0109, 0.7405], ["Ti", 0.3052, 0.0284, 0.8715], ["Ti", 0.5502, 0.6737, 0.7468], ["La", 0.8415, 0.6069, 0.7678], ["O", 0.0353, 0.992, 0.9611], ["O", 0.475, 0.6636, 0.7895], ["Ti", 0.6678, 0.6733, 0.9352], ["N", 0.9247, 0.887, 0.9007], ["O", 0.0804, 0.8428, 0.7801], ["O", 0.1336, 0.6488, 0.7198], ["Ti", 0.6577, 0.7761, 0.8141], ["O", 0.8311, 0.459, 0.721], ["O", 0.115, 0.9524, 0.8549], ["Ti", 0.3504, 0.7331, 0.8199], ["N", 0.06, 0.3611, 0.7262], ["Ti", 0.5147, 0.1643, 0.9415], ["O", 0.5024, 0.18, 0.7688], ["Ti", 0.6182, 0.1021, 0.7704], ["O", 0.001, 0.4941, 0.6711], ["O", 0.2995, 0.3567, 0.8238], ["O", 0.7795, 0.1358, 0.7408], ["Ti", 0.4276, 0.0996, 0.7006], ["La", 0.3176, 0.3333, 0.9228], ["O", 0.4354, 0.5186, 0.8856], ["O", 0.5137, 0.2872, 0.716], ["O", 0.7392, 0.3788, 0.8583], ["La", 0.1575, 0.1798, 0.7019], ["O", 0.649, 0.8292, 0.9626], ["Ti", 0.4848, 0.3336, 0.7582], ["O", 0.5026, 0.0011, 0.6696], ["O", 0.67, 0.8449, 0.6699], ["O", 0.0015, 0.3597, 0.8185], ["N", 0.5346, 0.8125, 0.8431], ["O", 0.6632, 0.3349, 0.6679], ["Ti", 0.8723, 0.0281, 0.8896], ["O", 0.3248, 0.67, 0.6694], ["O", 0.5867, 0.0606, 0.9157], ["O", 0.2688, 0.0188, 0.7234], ["Ti", 0.6472, 0.4665, 0.6926], ["O", 0.8539, 0.3222, 0.9058], ["N", 0.2843, 0.2629, 0.7564], ["Ti", 0.9746, 0.323, 0.9362], ["O", 0.7485, 0.7637, 0.7744], ["O", 0.8271, 0.697, 0.9608], ["La", 0.0114, 0.4916, 0.863], ["O", 0.9811, 0.1667, 0.915], ["O", 0.2051, 0.6567, 0.7907], ["Ti", 0.8837, 0.3079, 0.7124], ["O", 0.7238, 0.6011, 0.9002], ["N", 0.8132, 0.6504, 0.6722], ["O", 0.1553, 0.3333, 0.961], ["N", 0.9741, 0.9701, 0.6726], ["O", 0.0189, 0.5027, 0.9617], ["N", 0.1905, 0.3735, 0.6717], ["Ti", 0.6554, 0.9907, 0.6966], ["N", 0.7173, 0.1839, 0.8058], ["O", 0.4788, 0.9347, 0.7924], ["N", 0.5167, 0.5201, 0.9562]]}, "definitions": "The barrier for holes is the channel's valence edge less the insulator's, and that for electrons is the insulator's conduction edge less the channel's. By our own rule, the glass's valence edge passes over one filled level for every 20 anions, which in oxides usually puts it 0.2 to 0.7 eV under the highest, and with nitrogen can put it further. Its conduction edge passes over up to as many empty levels that are spread over fewer than ten atoms.", "run_times": ["r²SCAN and HSE06 on the channel's crystal (8 atoms): 8 s on 16 vCPUs (Intel Xeon).", "melt, quench and vibrations of the glass with PET-MAD, 6 runs (109 atoms): 1,960 to 2,066 s each on 4 vCPUs (AMD EPYC).", "r²SCAN relaxation of the glass in the DFT code, 6 runs (109 atoms): 260 to 819 s each on 16 vCPUs (AMD EPYC, Intel Xeon).", "levels of the glass in the DFT code, once with HSE06 and twice with dielectric-dependent PBE0, 6 runs (109 atoms): 395 to 1,138 s each on 16 vCPUs (AMD EPYC, Intel Xeon).", "melt and quench of the insulator on the channel with PET-MAD, 10 runs (277 atoms): 1,145 to 2,406 s each on 16 vCPUs (AMD EPYC).", "r²SCAN relaxation of the stack in the DFT code, 10 runs (373 atoms): 278 to 535 s each on 16 vCPUs (AMD EPYC, Intel Xeon)."]}